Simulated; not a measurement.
{"formula": "MnPd15Sb4", "space_group": "P4/mmm", "property": "relaxed structure and formation energy", "method": {"name": "r²SCAN", "program": "dft", "known_error": "On magnetic metals in our tests, it missed measured formation enthalpies by 0.08 eV per atom and volumes by 2% on average. Its competing phases and elements may have used any of our builds. Put on one zero, their energies agreed within 0.13 meV per atom in nine of ten, but about one magnetic run in fifty ended in another state."}, "notes": ["A learned potential took the relaxation's first steps, and DFT finished it. No distortion of lower symmetry was looked for, except any that an order of spins or orbitals brings, so the crystal may be unstable against one.", "The values with spin–orbit coupling rest on a further run, with no atom moved and the spins started along c. All the others leave it out.", "The hull is built from a list of measured and predicted phases of these elements, in the same method. Most of those were relaxed by a learned potential and then loosely by DFT, which in a few left the potential's cell as it was.", "In our tests the cohesive energies of 22 transition metals missed by 0.4 eV per atom on average, and a compound carries its elements' errors in proportion.", "The states at the Fermi level are averaged over about 0.1 eV.", "A label such as Pd1 counts that element's sites, in the structure's order.", "The formation energy is relative to antiferromagnetic δ-Mn (lower in r²SCAN than its usual form), fcc Pd (ferromagnetic in r²SCAN, unlike the real metal; the moments lower that metal by about 10 meV per Pd atom) and rhombohedral Sb.", "Our list of phases has no other structure of this formula, so none was compared.", "r²SCAN can give a metal moments that are too large, or that the real one lacks, and can choose the wrong order."], "caution": "Some of these results are doubtful; see the notes after them.", "values": {"formation_energy_eV_per_atom": -0.376, "energy_above_hull_meV_per_atom": 38, "cohesive_energy_eV_per_atom": 4.12, "band_gap_eV": 0.0, "states_at_fermi_level_per_eV_per_atom": 0.4, "unenhanced_sommerfeld_coefficient_mJ_per_K2_per_mol_of_atoms": 0.94, "density_g_per_cm3": 11.1, "volume_Å3_per_atom": 15.99, "magnetic_order": "ferromagnetic", "kind_of_order_is_decided_in_this_method": false, "net_moment_μB_per_formula_unit": 4.86, "formation_energy_with_spin_orbit_eV_per_atom": -0.37, "band_gap_with_spin_orbit_eV": 0.0, "states_at_fermi_level_with_spin_orbit_per_eV_per_atom": 0.41, "dimensions_of_bonding": 3, "is_polar": false, "nearest_neighbours_Å": {"Pd–Sb": 2.74, "Mn–Pd": 2.77, "Pd–Pd": 2.77}, "neighbours": {"Mn": "12 Pd (8 at 2.77 and 4 at 2.84 Å) [cuboctahedron]", "Pd1": "8 Pd at 2.77 Å and 4 Mn at 2.84 Å [cuboctahedron]", "Pd2, Pd3, Pd4 and Pd6": "8 Pd at 2.80 to 2.88 Å and 4 Sb at 2.80 to 2.94 Å [cuboctahedron]", "Pd5": "2 Sb at 2.74 Å, 2 Mn at 2.77 Å and 8 Pd (2 at 2.77, 4 at 2.84 and 2 at 2.88 Å) [cuboctahedron]", "Sb1 and Sb2": "12 Pd at 2.74 to 2.94 Å [cuboctahedron]"}, "shortest_distances_of_other_pairs_Å": {"Mn–Sb": 3.78}, "lowest_mixture_of_other_formulas": [{"formula": "Pd20Sb7", "space_group": "R-3", "share_of_atoms": 0.72, "formation_energy_eV_per_atom": -0.439, "structure_is_from": "the Materials Project"}, {"formula": "MnPd3", "space_group": "I4/mmm", "share_of_atoms": 0.2, "formation_energy_eV_per_atom": -0.364, "structure_is_from": "the Materials Project"}, {"formula": "Pd5Sb", "space_group": "C2/m", "share_of_atoms": 0.08, "formation_energy_eV_per_atom": -0.315, "structure_is_by_analogy": true}], "energy_above_that_mixture_meV_per_atom": 38}, "structure": {"cell": {"a": 4.012, "c": 19.867}, "sites": [["Mn", "1a", 0, 0, 0], ["Pd", "1c", 0.5, 0.5, 0], ["Pd", "2e", 0, 0.5, 0.5], ["Pd", "2h", 0.5, 0.5, 0.2001], ["Pd", "2h", 0.5, 0.5, 0.3998], ["Pd", "4i", 0, 0.5, 0.0964], ["Pd", "4i", 0, 0.5, 0.2986], ["Sb", "2g", 0, 0, 0.1905], ["Sb", "2g", 0, 0, 0.3972]], "relaxed_in": "r²SCAN", "before_relaxation": {"source": "a calculated one from the Alexandria database", "space_group": "P4/mmm", "cell": {"a": 4.04, "c": 20.04}, "sites": [["Mn", "1a", 0, 0, 0], ["Pd", "1c", 0.5, 0.5, 0], ["Pd", "2e", 0, 0.5, 0.5], ["Pd", "2h", 0.5, 0.5, 0.1999], ["Pd", "2h", 0.5, 0.5, 0.3998], ["Pd", "4i", 0, 0.5, 0.096], ["Pd", "4i", 0, 0.5, 0.2985], ["Sb", "2g", 0, 0, 0.1904], ["Sb", "2g", 0, 0, 0.3973]]}}, "notes_on_the_results": {"notes": ["The relaxed crystal is itself among the listed phases, one from Alexandria.", "The magnetic order is undecided, since the lowest states are too close to rank with confidence."]}, "run_times": {"relaxation_and_ground_state": ["The learned potential PET-OMat, first guess at the structure, which DFT may not use (20 atoms): 9 s on 4 vCPUs (Intel Xeon).", "r²SCAN single point (20 atoms, 32 k-points, spin-polarised): 29 s on 4 vCPUs (Intel Xeon).", "r²SCAN single point, 13 runs (spin-polarised): from 13 s (20 atoms, 196 k-points, light settings) to 4.6 min (80 atoms, 50 k-points, light settings) on 16 vCPUs, summing to 13 min.", "r²SCAN relaxation (20 atoms, 128 k-points, spin-polarised, 5 steps): 24 s on 16 vCPUs (AMD EPYC).", "r²SCAN single point with band energies (20 atoms, 676 k-points, bands at 96 k-points, spin-polarised): 70 s on 16 vCPUs (AMD EPYC).", "r²SCAN single point with density of states (20 atoms, 50 k-points, 400-point k-mesh for the density of states, spin-polarised): 48 s on 16 vCPUs (Intel Xeon).", "r²SCAN+SOC single point with density of states (20 atoms, 50 k-points, 400-point k-mesh for the density of states): 60 s on 16 vCPUs (AMD EPYC).", "Together these used 4.5 vCPU-hours."]}}